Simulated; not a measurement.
{"formula": "Rh7Bi4S4", "space_group": "C2/m", "property": "optical response and colour of a metal", "method": {"name": "r²SCAN", "program": "dft", "known_error": "In our tests on 21 metals, its reflectance near 633 nm missed the measured one by 4 percentage points in the median, but by 19 to 28 in copper, TiN and AuAl₂, and in an earlier test by 38 in VN."}, "notes": ["The spectrum is that of independent particles, without local fields or spin–orbit coupling. The free electrons' damping isn't calculated, but taken as 0.1 eV. The transitions between bands are smeared by 0.1 eV, and their lifetimes, which would smooth peaks and dips, are left out.", "A reflectance is a flat surface's at normal incidence, and the colour is that of its mirror reflection in daylight. They and ε are means over polarisations. The film is free-standing and has that mean ε, and the sunlight is AM1.5G. The sphere is far smaller than the wavelength, and a value for a range is a mean over photon energy.", "The lowest plasmon is taken as the first energy at which ε₁ rises through zero with an ε₂ under 2, or under 5 if that zero is sharp. The strongest peak of energy loss can lie far higher. Over 8 eV ε₁ often grazes zero, so the plasmon can be many eV wide, and another zero could have counted. Its energy hasn't been tested against measurement."], "structure": {"cell": {"a": 11.505, "b": 7.973, "c": 7.903, "beta": 127.24}, "sites": [["Rh", "2a", 0, 0, 0], ["Rh", "4f", 0.25, 0.25, 0.5], ["Rh", "4h", 0, 0.1888, 0.5], ["Rh", "4i", 0.4763, 0, 0.1574], ["Bi", "4i", 0.247, 0, 0.7507], ["Bi", "4i", 0.3097, 0, 0.3061], ["S", "8j", 0.0063, 0.2125, 0.2124]], "relaxed_in": "r²SCAN", "starting_structure": "a calculated one from the Materials Cloud three-dimensional crystals database, as copied in the data set Massive Atomic Diversity"}, "values": {"unscreened_plasma_energy_of_free_electrons_eV": 2.22, "least_unscreened_plasma_energy_over_polarisations_eV": 1.95, "polarisation_of_plasmon_and_onset": "in the direction in which the crystal conducts best", "lowest_plasmon_eV": 20.22, "interband_onset_eV": null, "reflectance_percent": {"450 nm": 48, "550 nm": 50, "633 nm": 50, "650 nm": 50}, "permittivity_at_633_nm": {"ε1": 4.3, "ε2": 20}, "interband_ε2": {"0.5 eV": 61, "0.75 eV": 39, "1 eV": 36, "1.25 eV": 27, "1.5 eV": 22, "2 eV": 20, "3 eV": 14, "5 eV": 7.4}, "colour_CIELAB": {"L*": 76, "a*": -1, "b*": 2, "C*": 2}, "sunlight_absorbed_by_an_opaque_piece_percent": 46, "daylight_through_a_10_nm_film_percent": 24, "width_of_hyperbolic_range_eV": 0.0, "absorption_of_a_small_sphere_in_water_um2_per_um3": {"400 to 700 nm": 14, "700 to 1350 nm": 5.4}, "mean_interband_ε2_from_800_to_2500_nm": 35}, "ground_state": {"method": "r²SCAN", "program": "dft", "energy_above_hull_meV_per_atom": 8, "magnetic_order": "none"}, "notes_on_the_results": {"notes": ["The free electrons' plasma energy is 2.22 eV (2.5 along a, 2.2 perpendicular to the ab plane and 2.0 along b). The plasmon is given for light polarised in the direction in which the crystal conducts best. That polarisation's ε₁ first rises through zero at 0.35 eV, but with an ε₂ of 82 that is too damped to count as a plasmon. The lowest zero that is sharp, or has little loss, is the plasmon at 20.22 eV.", "For light polarised in the direction in which the crystal conducts best, the ε₂ of the transitions between bands is already over 1 at 0.3 eV, the lowest energy that is looked at, so no onset is given. A clear window, in which it stays under 1 just above the plasmon, is looked for only where the plasmon lies under 5 eV.", "At 633 nm, depending on the polarisation, the reflectance runs from 47 to 54%, a contrast of 7 points.", "The absorption of a small sphere of it in water has no strong, clear peak between 0.5 and 5 eV, but rises to 65 μm² per μm³ by 5 eV. The sphere's plasmon needs ε₁ near −3.5 and a small ε₂.", "From 2.26 eV to 3.51 eV, ε₁ is negative for one polarisation and positive for another, and that is the widest of several such stretches. But to count as hyperbolic it has to be larger in size than ε₂ in both, and no such range is 0.05 eV wide. Within that stretch it comes nearest at 2.53 eV, where ε is −4.2 + 18i at 25° from a and 4.0 + 17i along b."]}, "run_times": {"this_property": ["r²SCAN single point with independent-particle optics (15 atoms, 245 k-points, 119 empty bands): 67 min on 16 vCPUs (AMD EPYC)."]}}